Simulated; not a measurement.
{"formula": "Tl2SiS3", "space_group": "C2/m", "property": "refractive index and optical absorption", "method": {"name": "r²SCAN+rVV10 by independent particles, moved to HSE06's gap, without excitons, local fields, phonons or spin–orbit coupling", "program": "dft", "known_error": "In our tests on 54 crystals with direct gaps over 1.2 eV, it missed the refractive index measured below the gap by 3% on average, while Abbe numbers were about a quarter too high, and absorption near the edge was often only half the measured."}, "notes": ["If p, d or f levels of Tl form a band edge, spin–orbit coupling mixes them, which can brighten a weak or forbidden transition, though not one that parity forbids, and can shrink the spread between polarisations.", "The onsets share the error of HSE06's gap. In our tests on 150 semiconductors to which it gave 1 to 4 eV, HSE06 missed the measured gap by 0.3 eV on average, and was up to about 1 eV too narrow in ionic ones.", "Coordinates of k are in the reciprocal axes of the conventional cell.", "The remaining notes are on the crystal's structure and ground state.", "The gap in r²SCAN+rVV10 is typically 20 to 30% too narrow, by our tests.", "With spin–orbit coupling a gap in r²SCAN+rVV10 is usually too narrow, so it needn't be nearer the real one than the gap without."], "caution": "Some of these results are doubtful; see the notes after them.", "structure": {"cell": {"a": 12.248, "b": 6.602, "c": 9.065, "beta": 121.58}, "sites": [["Tl", "4i", 0.1075, 0, 0.3925], ["Tl", "4i", 0.2999, 0, 0.1755], ["Si", "4i", 0.3891, 0, 0.8236], ["S", "4g", 0, 0.2553, 0], ["S", "4i", 0.201, 0, 0.7711], ["S", "4i", 0.4031, 0, 0.6039]], "relaxed_in": "r²SCAN+rVV10", "starting_structure": "a calculated one from the Open Quantum Materials Database"}, "values": {"refractive_index_at_long_wavelengths": 2.56, "electronic_permittivity": 6.56, "refractive_index_at_589_nm": 2.78, "refractive_index_at_589_nm_by_polarisation": {"along b": 2.68, "at 20° from a": 2.72, "at 51° from c": 2.94}, "birefringence_at_long_wavelengths": 0.194, "birefringence_at_589_nm": 0.265, "abbe_number": null, "onset_of_direct_absorption_at_1_per_μm_eV": 2.63, "onset_above_band_gap_eV": 0.12, "onset_of_direct_absorption_at_10_per_μm_eV": 3.09, "direct_absorption_at_589_nm_per_μm": 0, "efficiency_of_an_ideal_solar_cell_0.5_μm_thick_by_direct_absorption_percent": 9.6}, "ground_state": {"method": "r²SCAN+rVV10", "program": "dft", "energy_above_hull_meV_per_atom": 5, "magnetic_order": "none"}, "notes_on_the_results": {"notes": ["Every transition is moved up by 0.38 eV, which makes the least direct gap 2.52 eV, as in HSE06. That is also its band gap, to within 0.02 eV.", "The transition across r²SCAN+rVV10's least direct gap, at a point near k = (0, 0.55, 0), is weak: its Kane energy 2|p|²/m is 0.13 eV, as a mean over polarisations. The first transition at that point whose mean Kane energy is 1 eV or more lies 1.01 eV higher.", "Some polarisation reaches 1 per μm at 2.61 eV, and at 2.84 eV all of them do, a spread of 0.24 eV. The first polarisation lies perpendicular to the ab plane and the last along b, 90° apart.", "Up to 10 eV, the mean ε₂, smoothed by 0.1 eV, has a peak of 9.5 at 4.7 eV.", "The mean index rises by 0.2528 from 656 to 486 nm, for an Abbe number of 7.1, which doesn't count, since the crystal absorbs at or near those wavelengths.", "Sunlight (AM1.5G) offers 6.1 mA/cm² above the band gap of 2.50 eV, of which a film 500 nm thick on a mirror, with no reflection at its front, absorbs 4.8. With only the radiative loss of a perfect absorber with that gap, a film's efficiency would be 9.6%.", "Spin–orbit coupling, which is left out, narrows the least direct gap by 0.16 eV, and may move the onsets by as much.", "The remaining notes are on the crystal's structure and ground state.", "The crystal lies 5 meV per atom above another structure of this formula, one from the Materials Project in space group P-1."]}, "run_times": {"this_property": ["HSE06 single point with band energies (12 atoms, 36 k-points, bands at 7 k-points): 17 s on 16 vCPUs (Intel Xeon).", "r²SCAN+rVV10 single point with independent-particle optics (12 atoms, 60 k-points, 105 bands, k·p interpolation between the k-points): 1.7 min on 4 vCPUs (Intel Xeon).", "r²SCAN+rVV10 single point with independent-particle optics (12 atoms, 60 k-points, 1 k-point for the optics, 22 empty bands): 57 s on 4 vCPUs (Intel Xeon).", "Together these used 15 vCPU-minutes."]}}